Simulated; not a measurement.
{"formula": "AgCuSe", "space_group": "Cmcm", "property": "effective masses", "method": {"name": "r²SCAN without spin–orbit coupling or phonons, as the bare bands' conductivity masses, averaged over each edge's carriers at 300 K", "program": "The DFT code and BoltzTraP2 26.3.1"}, "notes": ["A carrier's mass is the harmonic mean over directions.", "The distance to the next band is the least at one k-point, among the states within 0.1 eV of the edge.", "Coordinates of k are in the reciprocal axes of the conventional cell.", "The remaining notes are on the crystal's structure and ground state.", "r²SCAN puts Cu's and Ag's filled d levels too high, so such a compound's gap is typically 0.6 to 1.1 eV too narrow, and can close."], "caution": "Some of these results are doubtful; see the notes after them.", "structure": {"cell": {"a": 4.073, "b": 7.248, "c": 8.142}, "sites": [["Ag", "4a", 0, 0, 0], ["Cu", "4c", 0, 0.455, 0.25], ["Se", "4c", 0, 0.7855, 0.25]], "relaxed_in": "r²SCAN", "starting_structure": "a calculated one from the Open Quantum Materials Database"}, "values": {"electron_mass_mₑ": 0.32, "electron_masses_by_direction_mₑ": {"along b": 0.18, "along a": 0.52, "along c": 0.53}, "electron_density_of_states_mass_mₑ": 0.49, "effective_density_of_conduction_states_at_300_K_per_cm3": 8.7e+18, "conduction_bottom_at": "near k = (0, 0.09, 0)", "distance_to_the_next_conduction_band_eV": 0.69, "hole_mass_mₑ": 0.41, "hole_masses_by_direction_mₑ": {"along a": 0.17, "along b": 0.79, "along c": 3.1}, "hole_density_of_states_mass_mₑ": 0.7, "effective_density_of_valence_states_at_300_K_per_cm3": 1.5e+19, "valence_top_at": "Γ", "distance_to_the_next_valence_band_eV": 0.18}, "ground_state": {"method": "r²SCAN", "program": "dft", "energy_above_hull_meV_per_atom": 42, "magnetic_order": "none"}, "notes_on_the_results": {"notes": ["HSE06 puts the conduction bottom at Γ, so the electrons' masses may differ from these.", "The gap of these bands, 0.14 eV, is well under HSE06's with spin–orbit coupling, 0.69, so a light band's mass is probably too light.", "The remaining notes are on the crystal's structure and ground state.", "Another structure of this formula, one from Alexandria in space group C2/m, lies 34 meV per atom below the crystal."], "on_the_method": {"known_error": "These bands' gap is far from HSE06's, which our tests don't cover, and a light band's mass can then be off by a factor of two or more."}}, "run_times": {"this_property": ["r²SCAN single point with band energies, 3 runs (6 atoms, 240 k-points): from 15 s (bands at 93 k-points) to 26 s (bands at 262 k-points) on 4 vCPUs (AMD EPYC), summing to 64 s.", "r²SCAN single point with band energies, 2 runs (6 atoms, 240 k-points, bands at 320 k-points): 8 to 9 s each on 16 vCPUs (AMD EPYC).", "BoltzTraP2, band interpolation and Boltzmann transport (6 atoms, 5 bands, 573 irreducible k-points): 8 s on 4 vCPUs (Intel Xeon).", "Together these used 9.3 vCPU-minutes."]}}